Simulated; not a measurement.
{"formula": "CaHgAl2Br8", "space_group": "R-3", "property": "relaxed structure and formation energy", "method": {"name": "r²SCAN+rVV10", "program": "our DFT code", "known_error": "On layered crystals in our tests, it missed measured formation enthalpies by 0.08 eV per atom and volumes by 1.9% on average. Its competing phases and elements may have used any of our builds. Put on one zero, their energies agreed within 0.13 meV per atom in nine of ten, but about one magnetic run in fifty ended in another state."}, "notes": ["The values with spin–orbit coupling rest on a further run, with no atom moved. All the others leave it out. In our tests on six compounds, our DFT code and VASP differed by 0.01 eV per atom on average in the coupling's effect on the formation energy.", "The hull is built from a list of measured and predicted phases of these elements, in the same method. Most of those were relaxed by a learned potential and then loosely by DFT, which in a few left the potential's cell as it was.", "A label such as Br1 counts that element's sites, in the structure's order.", "Our list of phases has no other structure of this formula, so none was compared.", "The gap of a halide in r²SCAN+rVV10 is typically 25 to 35% too narrow, by our tests."], "caution": "Some of these results are doubtful; see the notes after them.", "structure": {"cell": {"a": 6.752, "c": 28.849}, "sites": [["Ca", "3a", 0, 0, 0], ["Hg", "3b", 0, 0, 0.5], ["Al", "6c", 0, 0, 0.2456], ["Br", "6c", 0, 0, 0.1679], ["Br", "18f", 0.0166, 0.3312, 0.2752]], "relaxed_in": "r²SCAN+rVV10", "before_relaxation": {"source": "a calculated one from the Alexandria database", "space_group": "R-3", "cell": {"a": 6.908, "c": 35.993}, "sites": [["Ca", "3a", 0, 0, 0], ["Hg", "3b", 0, 0, 0.5], ["Al", "6c", 0, 0, 0.2617], ["Br", "6c", 0, 0, 0.1991], ["Br", "18f", 0.0071, 0.3233, 0.2853]]}}, "values": {"formation_energy_eV_per_atom": -1.368, "energy_above_hull_meV_per_atom": 45, "cohesive_energy_eV_per_atom": 3.23, "band_gap_eV": 3.38, "gap_is_direct": true, "least_direct_gap_eV": 3.38, "density_g_per_cm3": 4.08, "volume_Å3_per_atom": 31.64, "magnetic_order": "none", "formation_energy_with_spin_orbit_eV_per_atom": -1.356, "band_gap_with_spin_orbit_eV": 3.39, "least_direct_gap_with_spin_orbit_eV": 3.39, "dimensions_of_bonding": 2, "is_polar": false, "nearest_neighbours_Å": {"Al–Br": 2.24, "Ca–Br": 2.9, "Hg–Br": 3.83}, "neighbours": {"Ca": "6 Br at 2.90 Å [CaBr₆ octahedron]", "Hg": "12 Br (6 at 3.83 and 6 at 3.90 Å) [HgBr₁₂ cuboctahedron]", "Al": "4 Br (1 at 2.24 and 3 at 2.34 Å) [AlBr₄ tetrahedron]", "Br1": "1 Al at 2.24 Å and 3 Hg at 3.90 Å", "Br2": "1 Al at 2.34 Å, 1 Ca at 2.90 Å and 1 Hg at 3.83 Å"}, "lowest_mixture_of_other_formulas": [{"formula": "CaAl2Br8", "space_group": "I4_1/acd", "share_of_atoms": 0.917, "formation_energy_eV_per_atom": -1.541, "structure_is_by_analogy": true}, {"formula": "Hg", "share_of_atoms": 0.083}], "energy_above_that_mixture_meV_per_atom": 45}, "notes_on_the_results": {"notes": ["DFT reaches this structure both by itself and after a learned potential has taken the relaxation's first steps. No distortion of lower symmetry was looked for, except any that an order of spins or orbitals brings, so the crystal may be unstable against one.", "The crystal's relaxation moved far from the starting structure.", "Through its 6 Br, Ca shares corners with 6 Hg and 6 Al. Through its 12 Br, Hg shares edges with 6 Hg and 6 Al, and corners with 6 Ca. Through its 4 Br, Al shares edges with 3 Hg, and corners with 3 Ca.", "The strongest bonds, judged by their lengths, form layers and single Hg atoms, and the shortest contact between those is Hg–Br at 3.83 Å.", "The formation energy is relative to fcc Ca, solid Hg, fcc Al and solid Br₂.", "No moments survive from a start with parallel spins.", "The band gap is direct, at the zone-boundary point k = (0, 0.5, 1). Here k is in the reciprocal axes of the conventional cell."]}, "run_times": {"relaxation_and_ground_state": ["The learned potential PET-MAD, first guess at the structure, which DFT may not use (12 atoms): 12 s on 4 vCPUs (AMD EPYC).", "Our DFT code, r²SCAN+rVV10 single point, 3 runs (12 atoms, 25 k-points): from 12 s to 17 s (spin-polarised) on 4 vCPUs (Intel Xeon), summing to 42 s.", "Our DFT code, r²SCAN+rVV10 relaxation, 4 runs (12 atoms): from 4 s (25 k-points, 2 steps) to 8 s (25 k-points, 7 steps) on 16 vCPUs, summing to 24 s.", "Our DFT code, r²SCAN+rVV10 relaxation (12 atoms, 16 k-points, 9 steps): 30 s on 4 vCPUs (Intel Xeon).", "Our DFT code, r²SCAN+rVV10 single point with band energies, 2 runs (12 atoms, 32 k-points): 8 s (bands at 50 k-points) and 11 s (bands at 38 k-points) on 16 vCPUs (Intel Xeon).", "Our DFT code, r²SCAN+rVV10 single point with band energies (12 atoms, 32 k-points, bands at 15 k-points): 18 s on 4 vCPUs (Intel Xeon).", "Our DFT code, r²SCAN+rVV10+SOC single point with band energies (12 atoms, 25 k-points, bands at 6 k-points): 5 s on 16 vCPUs (Intel Xeon).", "Together these used 20 vCPU-minutes."]}}